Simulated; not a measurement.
{"formula": "La2Rh6Sb", "space_group": "C2/m", "property": "plasma frequency and Fermi velocity", "method": {"name": "r²SCAN", "program": "The DFT code and BoltzTraP2 26.3.1", "known_error": "In our tests on 28 metals, its plasma frequencies missed the measured ones by 13% in the median and were mostly too high, most of all in the magnets Fe and FeSn, at 1.7 and 2.6 times the measured."}, "notes": ["BoltzTraP2 interpolated the bands from 884 irreducible k-points. The sums over the Fermi surface are at 300 K, without spin–orbit coupling. The plasma frequency is Drude's, unscreened. All electrons are taken to have one mean free path λ, which isn't calculated. Correlations that make electrons heavier are left out."], "structure": {"cell": {"a": 9.719, "b": 5.648, "c": 6.393, "beta": 103.72}, "sites": [["La", "4i", 0.3632, 0, 0.1842], ["Rh", "4i", 0.1114, 0, 0.6626], ["Rh", "8j", 0.1431, 0.259, 0.3263], ["Sb", "2a", 0, 0, 0]], "relaxed_in": "r²SCAN", "starting_structure": "a calculated one from the Alexandria database"}, "values": {"plasma_frequency_eV": 3.16, "rms_fermi_velocity_1e5_m_per_s": 2.78, "resistivity_times_mean_free_path_1e-16_ohm_m2": 15.4, "lowest_plasma_frequency_eV": 1.96, "highest_plasma_frequency_eV": 3.76, "resistivity_times_mean_free_path_along_best_axis_1e-16_ohm_m2": 11.1, "resistivity_times_mean_free_path_along_worst_axis_1e-16_ohm_m2": 34.3}, "ground_state": {"method": "r²SCAN", "program": "dft", "energy_above_hull_meV_per_atom": 37, "magnetic_order": "none"}, "notes_on_the_results": {"notes": ["The plasma frequency is 3.76 eV along a, 3.47 along b and 1.96 normal to the ab plane, with a root mean square of 3.16. On their own k-mesh, these sums have 0.94 states per eV and atom at the Fermi level.", "The resistivity times λ is 11.1 × 10⁻¹⁶ Ω m² along a, 13.3 along b and 34.3 normal to the ab plane, with a harmonic mean of 15.4."]}, "run_times": {"this_property": ["r²SCAN single point with band energies, 5 runs (9 atoms, 288 k-points): from 13 s (bands at 140 k-points) to 37 s (bands at 884 k-points) on 16 vCPUs (AMD EPYC), summing to 1.7 min.", "BoltzTraP2, band interpolation and Boltzmann transport, 3 runs (9 atoms, 7 bands): from 4 s (140 irreducible k-points) to 7 s (884 irreducible k-points) on 4 vCPUs (AMD EPYC), summing to 16 s.", "Together these used 28 vCPU-minutes."]}}